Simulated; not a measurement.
{"formula": "La2Zn4InAl3", "space_group": "P-4m2", "property": "Bader charges", "method": {"name": "r²SCAN, with Bader's analysis of the density", "program": "our DFT code", "known_error": "In our tests on over 100 crystals, our DFT code's and VASP's mean charges of an element differed by 0.01 e in the median, and by about 0.3 e at most, in perchlorates, where our DFT code's match a calculation with all the electrons."}, "notes": ["Sites are numbered by element in the order of the structure's list, and are given only where an element's atoms differ by 0.05 e or more.", "A Bader charge is not an oxidation state: in a salt it's usually smaller, and in an alloy it also counts how the atoms share the space.", "Our own script averages the atoms' charges, and gives any maximum of the density on a bond between two like atoms of a non-metal or metalloid to those atoms.", "Electrons between the atoms, as in an electride, count as an atom's unless the density has a maximum there."], "values": {"mean_charges_e": {"La": 1.42, "Zn": -1.04, "In": -0.34, "Al": 0.55}, "charges_of_unlike_sites_e": {"Al1": 0.38, "Al2": 0.64}, "mean_basin_volumes_Å3": {"La": 23.6, "Zn": 22.0, "In": 24.2, "Al": 15.6}}, "structure": {"cell": {"a": 4.349, "c": 10.888}, "sites": [["La", "2g", 0, 0.5, 0.2393], ["Zn", "1a", 0, 0, 0], ["Zn", "1b", 0.5, 0.5, 0], ["Zn", "2g", 0, 0.5, 0.6455], ["In", "1c", 0.5, 0.5, 0.5], ["Al", "1d", 0, 0, 0.5], ["Al", "2g", 0, 0.5, 0.8744]], "relaxed_in": "r²SCAN", "starting_structure": "a calculated one from the Alexandria database"}, "ground_state": {"method": "r²SCAN", "program": "our DFT code", "energy_above_hull_meV_per_atom": 29, "magnetic_order": "none"}, "run_times": {"this_property": ["Our DFT code, r²SCAN single point with Bader charges (10 atoms, 432 k-points): 33 s on 4 vCPUs (AMD EPYC)."]}}